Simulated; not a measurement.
{"formula": "CuAlS2", "space_group": "P-4m2", "property": "Raman spectrum", "method": {"name": "harmonic modes at Γ, from force constants, Born charges and Raman tensors by perturbation theory in r²SCAN, with Placzek's formula for a powder's areas at 532 nm and 300 K, off resonance", "program": "The DFT code, with our own scripts for the modes, their symmetries and their areas", "known_error": "In our tests on 40 insulators, half of 110 measured Raman lines were met within 1.4%, and nine in ten within 7%; the line of largest area was the one that is measured strongest in 8 of 10 crystals (whose spectra we took from memory), and no efficiency was set against a measured one."}, "notes": ["Strongest means of largest area. Widths aren't calculated, and a narrow line may stand taller.", "Only a few kinds of bond are examined in naming a mode's motion, so it may also stretch others.", "The remaining notes are on the crystal's structure and ground state.", "r²SCAN puts Cu's and Ag's filled d levels too high, so such a compound's gap is typically 0.6 to 1.1 eV too narrow, and can close."], "caution": "Some of these results are doubtful; see the notes after them.", "values": {"lines_allowed_by_symmetry": 6, "strongest_line_cm-1": 342, "strongest_line_percent_of_area": 50, "strongest_line_efficiency_1e-9_per_cm_per_sr": 760, "total_efficiency_1e-9_per_cm_per_sr": 1500, "lines": [{"frequency_cm-1": 104, "symmetry": "E", "area_percent_of_strongest": "<1", "kinetic_energy_and_motion": "Cu 41%, S 30%, Al 29%"}, {"frequency_cm-1": 178, "symmetry": "B2", "area_percent_of_strongest": 9, "kinetic_energy_and_motion": "Cu 59%, S 29%; stretches Cu–S"}, {"frequency_cm-1": 262, "symmetry": "E", "area_percent_of_strongest": 88, "kinetic_energy_and_motion": "S 79%, Cu 18%; stretches Cu–S"}, {"frequency_cm-1": 342, "symmetry": "A1", "area_percent_of_strongest": 100, "kinetic_energy_and_motion": "S 100%"}, {"frequency_cm-1": 420, "symmetry": "E", "area_percent_of_strongest": 3, "kinetic_energy_and_motion": "Al 50%, S 50%; stretches Al–S"}, {"frequency_cm-1": 457, "symmetry": "B2", "area_percent_of_strongest": "<1", "kinetic_energy_and_motion": "Al 70%, S 30%; stretches Al–S"}], "optical_modes_by_where_symmetry_allows_them": {"Raman": "A1", "Raman and infrared": "2B2 + 3E"}, "mean_electronic_permittivity": 5.94}, "structure": {"cell": {"a": 3.709, "c": 5.326}, "sites": [["Cu", "1a", 0, 0, 0], ["Al", "1c", 0.5, 0.5, 0.5], ["S", "2g", 0, 0.5, 0.2529]], "relaxed_in": "r²SCAN", "starting_structure": "a calculated one from the Open Quantum Materials Database"}, "ground_state": {"method": "r²SCAN", "program": "dft", "energy_above_hull_meV_per_atom": 13, "magnetic_order": "none"}, "notes_on_the_results": {"notes": ["The line at 262 cm⁻¹ is 88% as strong as the strongest, so a small error could make them change places.", "In the vibration at 342 cm⁻¹, with the largest move of an atom taken as 0.1 Å, the first-order changes of length include +0.06 Å for Al–S (2.27 Å long) and −0.06 Å for Cu–S (2.29 Å long).", "With a least direct gap of only 1.96 eV in r²SCAN, the Raman strengths are rough, and in our test a gap of 1.2 eV gave ZnO the wrong strongest line. They grow fast as a gap narrows, so any error in the gap shows in them, and a laser of 2.33 eV that is near the real gap, or above it, gives other strengths, by resonance.", "Polar modes are given at their transverse frequencies, with only the Raman area that is scattered within about 15 cm⁻¹ of those. Their longitudinal and oblique waves scatter at other frequencies, up to 503 cm⁻¹, and are left out of the lines, the total and the shares.", "A separate calculation of its harmonic spectrum, by frozen waves, found no imaginary mode at its own wavevectors.", "The remaining notes are on the crystal's structure and ground state.", "The crystal lies 13 meV per atom above another structure of this formula, a measured one (COD 9009930) in space group I-42d."]}, "run_times": {"this_property": ["r²SCAN DFPT Γ-point phonons, permittivity and Born charges with their ground state (4 atoms, 192 k-points, further k-points of its own for the field's response): 41 s on 4 vCPUs (AMD EPYC).", "r²SCAN DFPT Raman tensors and χ⁽²⁾ with their ground state (4 atoms, 180 k-points, 700-point k-mesh for the density and further k-points of its own for the field's response): 27 s on 16 vCPUs (AMD EPYC).", "Together these used 9.9 vCPU-minutes."]}}